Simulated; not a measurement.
{"molecule": "GaCl2(OSiH3)", "what": "The cross section and rate for the ionisation of dichloro(siloxo)gallium by electrons, with its polarisability, in the gas", "formula": "H3Cl2GaOSi", "ligands": {"OSiH3": "siloxo"}, "about": "Each species is calculated as one molecule in vacuum, in its lowest form found. Molecules are chosen to fill series, and some have never been made.", "series": ["The ions of MCl2(OSiH3), in the gas", "The ions of GaCl2X, in the gas"], "method": {"structure": "The lowest form found of the neutral, a singlet, from starts that the learned potential OrbMol-v2 proposed. It was relaxed in ωB97X-D3(BJ), in PySCF.", "cross_section": "The binary-encounter-Bethe (BEB) model of Kim and Rudd (Phys. Rev. A 50, 3954), a formula with no fitted constant, on the binding and kinetic energies of Hartree–Fock orbitals from PySCF 2.15.1. Those are in def2-TZVP. The level with the largest share (91%) of the orbital that ωB97X-D3(BJ)'s ion lacks is moved to ωB97M-V's vertical ionisation energy, as is any that lies above that, and the others keep Hartree–Fock's energies, which are often too deep. The rates depend strongly on those levels, so they're rougher than the peak. It's the total over all the ions that a collision gives, but leaves out excitation followed by autoionisation. Orbitals of like energies are listed together. Atoms beyond Ne have that basis uncontracted, and SBKJC core potentials, after Huo and Kim (Chem. Phys. Lett. 319, 576). Ionisation from those cores is left out.", "on_G₀W₀'s_levels": "The same sum, on ωB97X-D3(BJ)'s orbitals in that basis, with their binding energies from PySCF's G₀W₀ (density-fitted, by analytic continuation), and with no level moved. Each estimates a band of the photoelectron spectrum, without spin–orbit coupling, though beyond about 20 eV a real band often breaks up into satellites. Levels that DFT puts deeper than 40 eV only keep DFT's energies, and are marked so. A level's make-up is Löwdin's, in the free atoms' orbitals.", "dipole_and_polarisability": "ωB97M-V without its VV10 term, in PySCF, with all electrons in x2c-TZVPPall and diffuse functions. The polarisability is the electronic part alone, from the dipole in small static fields."}, "checks_against_measurements": ["On 13 measured peak cross sections of main-group molecules (etchants, CO2 and halides of Si, Ga, Ge and Sn), BEB on Hartree–Fock's levels is off by a mean of 1.54 Å² (20.6%), and it misses the limits that were set beforehand (20% in values, 50% in their differences, and 85% of those with the right sign). Its mean signed error is -9.8%, and its largest is 3.71 Å². Its differences between related molecules are 38% off, and 10 of the 11 that are clearly not zero have the right sign. On those 13, BEB on G₀W₀'s levels is off by 22.7%, and misses the limits too. On 7 more (alcohols, oxides of nitrogen and C2H2), which are too few to judge, the two are off by 12.5% and 20.6%, or 16.1% and 19.5% with a rough value for SiMe4.", "The rates, and the cross sections away from the peak, aren't checked.", "On 240 measured photoelectron bands up to 20 eV, of 50 small closed-shell molecules with no metal (matched in order), G₀W₀ is off by a mean of 0.24 eV (1.6%) and at most 1.0 eV, which passes the limit of 3% that was set beforehand. On 58 measured first bands of closed shells, many with heavy atoms, G₀W₀ is off by a mean of 0.15 eV (1.3%) and at most 0.5 eV, which passes the limit of 3% that was set beforehand. Radicals' aren't checked.", "On 16 measured polarisabilities (of hydrides, halides, three metallocenes and OsO4), ωB97M-V is off by a mean of 0.31 Å³ (3.6%), which passes the limit of 6% that was set beforehand, as do its trends. It had no case like this one, so this counts as unchecked."], "vertical_ionisation_energy_eV": {"ωB97M-V": 11.37, "PBE0-D3(BJ)": 11.0, "r²SCAN-D4": 10.65, "B2GP-PLYP-D3(BJ)": 11.56, "CCSD(T)": 11.57}, "Hartree–Fock_orbitals_[binding_eV,kinetic_eV,electrons]": [[12.6, 29.5, 4, "moved to the ionisation energy"], [12.9, 25.2, 4], [13.2, 26.6, 2], [13.5, 22.3, 2], [14.1, 31.6, 2], [15.5, 33.4, 2], [15.6, 41.3, 4], [17.4, 30.0, 2], [20.2, 30.1, 2], [29.7, 31.8, 4], [33.5, 294.6, 2], [34.3, 343.1, 8], [36.6, 124.7, 2], [125.3, 166.7, 6], [181.3, 88.5, 2], [559.6, 794.4, 2]], "BEB_cross_section_Å²": {"12 eV": 0.126, "15 eV": 1.38, "20 eV": 4.58, "30 eV": 9.07, "50 eV": 12.7, "70 eV": 13.5, "100 eV": 13.2, "200 eV": 10.6, "500 eV": 6.4, "1000 eV": 3.95}, "its_peak": {"eV": 75, "Å²": 13.6}, "BEB_rate_coefficient_for_Maxwellian_electrons_m³_per_s": {"kT = 2 eV": {"value": 1.9e-16, "with_the_methods'_highest_and_lowest_ionisation_energies": [1.7e-16, 2.4e-16]}, "kT = 3 eV": {"value": 2e-15, "with_the_methods'_highest_and_lowest_ionisation_energies": [1.9e-15, 2.3e-15]}, "kT = 5 eV": {"value": 1.5e-14, "with_the_methods'_highest_and_lowest_ionisation_energies": [1.5e-14, 1.7e-14]}, "kT = 10 eV": {"value": 8.9e-14, "with_the_methods'_highest_and_lowest_ionisation_energies": [8.7e-14, 9.4e-14]}}, "on_G₀W₀'s_levels": {"G₀W₀_levels_[binding_eV,kinetic_eV,electrons,make-up]": [[11.9, 37.0, 4, "40% H 1s, 36% O 2p"], [12.3, 26.1, 4, "98% Cl 3p"], [12.5, 29.1, 2, "86% Cl 3p"], [12.8, 22.7, 2, "80% Cl 3p"], [13.3, 34.7, 2, "56% Cl 3p"], [14.0, 37.7, 2, "52% O 2p, 21% Si 3p"], [14.4, 33.9, 2, "36% O 2p, 33% Cl 3p"], [14.6, 38.3, 2, "38% Cl 3p, 32% O 2p"], [16.3, 28.0, 2, "29% Cl 3p"], [18.6, 30.2, 2, "31% O 2p, 31% Si 3s"], [25.1, 97.8, 2, "66% Cl 3s, 22% Ga 3d"], [25.6, 111.5, 2, "61% Cl 3s, 26% Ga 3d"], [27.7, 318.6, 2, "86% Ga 3d"], [28.2, 264.9, 4, "76% Ga 3d"], [28.3, 353.5, 4, "100% Ga 3d"], [30.8, 93.3, 2, "69% O 2s"], [107.2, 165.5, 6, "100% Ga 3p", "DFT's"], [158.1, 87.8, 2, "99% Ga 3s", "DFT's"], [523.3, 793.9, 2, "100% O 1s", "DFT's"]], "BEB_cross_section_Å²": {"12 eV": 0.0233, "15 eV": 1.61, "20 eV": 5.12, "30 eV": 9.85, "50 eV": 13.7, "70 eV": 14.5, "100 eV": 14.1, "200 eV": 11.4, "500 eV": 6.91, "1000 eV": 4.29}, "its_peak": {"eV": 74, "Å²": 14.5}, "BEB_rate_coefficient_for_Maxwellian_electrons_m³_per_s": {"kT = 2 eV": 2e-16, "kT = 3 eV": 2.2e-15, "kT = 5 eV": 1.7e-14, "kT = 10 eV": 9.7e-14}, "agreement": "Its first level, at 11.80 eV, is 4% above ωB97M-V's vertical ionisation energy without its spin–orbit shift. Its peak is 7% above that on Hartree–Fock's levels, and its rate at kT = 3 eV is 11% above theirs."}, "in_ωB97M-V": {"dipole_moment_D": 0.47, "mean_polarisability_Å³": 12.3}, "atoms_in_ωB97X-D3(BJ)_Å": "Ga 0.000 0.000 0.000; Cl -0.663 1.963 -0.420; Cl -0.650 -1.025 1.719; Si 1.799 -0.289 -2.521; O 1.114 -0.783 -1.108; H 0.750 0.040 -3.518; H 2.638 0.914 -2.297; H 2.641 -1.395 -3.031", "run_times": ["ωB97X-D3(BJ) relaxations of a neutral species, with its vibrations, and its single points in four functionals and with spin–orbit coupling, and its ions at that structure, its Hartree–Fock orbitals and its dipole in small fields, in PySCF (8 atoms): 1,158 s on 4 vCPUs (AMD EPYC).", "ωB97X-D3(BJ) single points of a neutral and its cation, with the neutral's Hartree–Fock orbitals and G0W0 levels, in PySCF (8 atoms): 116 s on 4 vCPUs (AMD EPYC)."]}